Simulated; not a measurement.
{"formula": "C7H14Cl2N6OS2", "space_group": "P-1", "property": "refractive index and optical absorption", "method": {"name": "r²SCAN+rVV10 by independent particles, moved to HSE06's gap, without excitons, local fields, phonons or spin–orbit coupling", "program": "dft", "known_error": "In our tests on three crystals of molecules or rare-gas atoms the refractive index was 6 to 9% too high, partly because their relaxed cells are denser than the measured ones."}, "notes": ["Local fields, which are strong in a molecule or a molecular ion, would lower the index most along its bonds, and can halve the birefringence, though they hardly changed a carbonate's.", "The onsets rest on HSE06's gap, which is too narrow in such crystals, and leave out excitons, which lower a real edge and so take back much of that error, or reverse it. In our two tests, that gap lay 0.3 and 0.4 eV above the measured edge of absorption.", "Coordinates of k are in the reciprocal axes of the conventional cell.", "The remaining notes are on the crystal's structure and ground state.", "In a crystal of molecules, the gap in r²SCAN+rVV10 was typically 35 to 45% narrower than by G₀W₀ in our tests."], "structure": {"cell": {"a": 6.641, "b": 8.841, "c": 12.843, "alpha": 104.01, "beta": 97.14, "gamma": 109.9}, "sites": [["C", "2i", -0.0028, 0.2976, 0.0458], ["C", "2i", 0.0449, 0.2923, 0.9446], ["C", "2i", 0.0648, 0.8606, 0.1399], ["C", "2i", 0.16, 0.8489, 0.9457], ["C", "2i", 0.2775, 0.0061, 0.3558], ["C", "2i", 0.2821, 0.4796, 0.3408], ["C", "2i", 0.3149, 0.6856, 0.7882], ["H", "2i", 0.0773, 0.4114, 0.1151], ["H", "2i", 0.1619, 0.4015, 0.931], ["H", "2i", 0.145, 0.1524, 0.4487], ["H", "2i", 0.1539, 0.5229, 0.3154], ["H", "2i", 0.1937, 0.6321, 0.6246], ["H", "2i", 0.2667, 0.3646, 0.2783], ["H", "2i", 0.2613, 0.4513, 0.4176], ["H", "2i", 0.3415, 0.5109, 0.6598], ["H", "2i", 0.4214, 0.2, 0.5004], ["H", "2i", 0.3947, 0.9421, 0.6152], ["H", "2i", 0.4496, 0.5418, 0.8539], ["H", "2i", 0.4404, 0.8796, 0.2706], ["H", "2i", 0.469, 0.7292, 0.9454], ["H", "2i", 0.4985, 0.6496, 0.2955], ["O", "2i", 0.4949, 0.6105, 0.361], ["N", "2i", 0.2021, 0.9998, 0.1253], ["N", "2i", 0.2534, 0.9927, 0.0277], ["N", "2i", 0.2807, 0.6038, 0.6838], ["N", "2i", 0.2834, 0.1277, 0.4395], ["N", "2i", 0.4071, 0.6451, 0.8687], ["N", "2i", 0.4516, 0.9758, 0.3369], ["S", "2i", 0.0117, 0.8716, 0.2727], ["S", "2i", 0.2322, 0.8577, 0.8182], ["Cl", "2i", 0.1025, 0.7548, 0.5122], ["Cl", "2i", 0.4655, 0.6772, 0.1386]], "relaxed_in": "r²SCAN+rVV10", "starting_structure": "a measured one from the Crystallography Open Database"}, "values": {"refractive_index_at_long_wavelengths": 1.79, "electronic_permittivity": 3.22, "refractive_index_at_589_nm": 1.84, "refractive_index_at_589_nm_by_polarisation": {"at 27° from a": 1.72, "at 41° from b": 1.78, "at 23° from c": 2.01}, "birefringence_at_long_wavelengths": 0.244, "birefringence_at_589_nm": 0.284, "abbe_number": 23, "onset_of_direct_absorption_at_1_per_μm_eV": 4.06, "onset_above_band_gap_eV": 0.09, "onset_of_direct_absorption_at_10_per_μm_eV": 4.22, "direct_absorption_at_589_nm_per_μm": 0, "efficiency_of_an_ideal_solar_cell_0.5_μm_thick_by_direct_absorption_percent": 0.0}, "ground_state": {"method": "r²SCAN+rVV10", "program": "dft", "energy_above_hull_meV_per_atom": 212, "magnetic_order": "none"}, "notes_on_the_results": {"notes": ["Every transition is moved up by 0.93 eV, which makes the least direct gap 3.99 eV, as in HSE06. That is also its band gap, to within 0.02 eV.", "The transition across r²SCAN+rVV10's least direct gap, at the zone-boundary point k = (0, 0.5, −0.5), is forbidden or nearly so: its Kane energy 2|p|²/m is under 0.01 eV. The first transition at that point whose mean Kane energy is 1 eV or more lies 0.26 eV higher.", "Some polarisation reaches 1 per μm at 4.02 eV, and at 4.20 eV all of them do, a spread of 0.18 eV. The first polarisation lies at 26° from c and the last at 31° from b, 72° apart.", "Up to 11 eV, the mean ε₂, smoothed by 0.1 eV, has peaks of 2.6 at 4.5 eV, 4.2 at 6.6 eV, 1.7 at 8.0 eV and 3.1 at 10.0 eV.", "The remaining notes are on the crystal's structure and ground state.", "Its volume ends 5% smaller than in the measured structure from which it began. The calculation leaves out thermal and zero-point expansion."]}, "run_times": {"this_property": ["HSE06 single point with band energies (64 atoms, 12 k-points, bands at 7 k-points): 34 s on 32 vCPUs (Intel Xeon).", "r²SCAN+rVV10 single point with independent-particle optics (64 atoms, 30 k-points, 263 bands, k·p interpolation between the k-points): 1.9 min on 16 vCPUs (Intel Xeon).", "r²SCAN+rVV10 single point with independent-particle optics (64 atoms, 30 k-points, 1 k-point for the optics, 91 empty bands): 22 s on 16 vCPUs (AMD EPYC).", "Together these used 55 vCPU-minutes."]}}